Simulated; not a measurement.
{"formula": "NbWB2", "space_group": "Amm2", "property": "electric field gradients and quadrupole couplings", "method": {"name": "r²SCAN", "program": "dft", "known_error": "In our tests on 74 crystals, 83 quadrupole couplings of various elements lay typically 10% from the measured ones, and within 25% four times in five, though small ones can be far off."}, "notes": ["The gradients are for atoms at rest. Vzz is the tensor's principal value of largest size. A coupling is the size of eQVzz/h, for the isotope's tabulated quadrupole moment Q (Stone, IAEA, INDC(NDS)-0833, 2021). A site's number counts its element's sites in the structure's order.", "Spin–orbit coupling is left out, which can move the gradients at and beside W. In our tests it moved some heavy elements' by next to nothing, and Bi's in Bi₂Se₃ by over half.", "We haven't compared a gradient at W with measurement, so the known error doesn't cover it."], "caution": "Some of these results are doubtful; see the notes after them.", "values": {"sites": {"Nb": {"Vzz_1e21_V_per_m2": 0.92, "asymmetry": 0.28, "isotope": "93Nb", "quadrupole_coupling_size_MHz": 7.09, "highest_NQR_line_MHz": 1.17}, "W": {"Vzz_1e21_V_per_m2": -7.05, "asymmetry": 0.77}, "B1": {"Vzz_1e21_V_per_m2": 0.28, "asymmetry": 0.35, "Vzz_axis": "along a", "isotope": "11B", "quadrupole_coupling_size_MHz": 0.271, "highest_NQR_line_MHz": 0.138}, "B2": {"Vzz_1e21_V_per_m2": -0.33, "asymmetry": 0.5, "Vzz_axis": "along b", "isotope": "11B", "quadrupole_coupling_size_MHz": 0.321, "highest_NQR_line_MHz": 0.167}}}, "structure": {"cell": {"a": 3.125, "b": 3.229, "c": 8.585}, "sites": [["Nb", "2a", 0, 0, 0], ["W", "2b", 0.5, 0, 0.29], ["B", "2a", 0, 0, 0.7076], ["B", "2b", 0.5, 0, 0.5885]], "relaxed_in": "r²SCAN", "starting_structure": "a calculated one from the Materials Project"}, "ground_state": {"method": "r²SCAN", "program": "dft", "energy_above_hull_meV_per_atom": 0, "magnetic_order": "none"}, "notes_on_the_results": {"notes": ["By Löwdin's projections, B1's p orbital along the axis of Vzz holds 0.82 electrons, and the two across it 0.91 each on average; B2's p orbital along the axis of Vzz holds 0.92 electrons, and the two across it 0.85 each on average. These counts move charge from anions to cations, so they compare only between sites with like neighbours, and to about 0.03 electron. In our tests an imbalance of under 0.2 electron followed the gradient poorly.", "At Nb and W, a coarser mesh of k-points may change the gradient by up to a quarter, or by 0.04 × 10²¹ V/m² where it is small."]}, "run_times": {"this_property": ["r²SCAN single point with electric field gradients, 2 runs (4 atoms): 13 s (9,438 k-points) and 23 s (23,322 k-points) on 16 vCPUs (AMD EPYC).", "r²SCAN single point (4 atoms, 5,040 k-points): 41 s on 4 vCPUs (AMD EPYC).", "Together these used 12 vCPU-minutes."]}}